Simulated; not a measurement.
{"formula": "MnTiVSe4", "space_group": "Cm", "property": "phonon spectrum", "method": {"name": "harmonic phonons by finite displacements in r²SCAN", "program": "The DFT code for the forces and phonopy 4.13 for the dynamical matrices, with our own scripts for the force constants, their interpolation and the sums", "known_error": "In our tests of r²SCAN on magnetic insulators, mostly with a U, the highest optical frequency at Γ, without any longitudinal shift, was typically 1% from the measured one and at worst 35% (17 crystals), and the entropy, which lacks the spins' part, up to 22% too low (4). Those tests had phonopy's usual interpolation, and not this one, which hasn't been tested against measurement. It's least sure for the softest sound waves, which it can make too stiff or too soft, and so for the displacements, above all in layers, chains or molecules."}, "notes": ["The force constants are from frozen waves at 8 distinct wavevectors, on a superlattice that is at least 7 Å across.", "Its magnetic state has less symmetry than its space group, as has any distortion that comes with it, which can split modes, and where it makes two kinds of one named point, the softer is listed.", "On a superlattice under 10 Å across the displacements may be off by 5% or more, since it has few of the long waves on which they rest.", "The sums over the modes are given whether or not the crystal survives to each temperature, and leave out anharmonicity, thermal expansion and the spins' part.", "An instability between the calculated wavevectors could be missed, as could a weak one to a uniform strain.", "The Debye temperature is that of a Debye spectrum with the same mean frequency, and can lie far from the usual one, which rests on the sound waves.", "Wavevectors q are in the reciprocal axes of the conventional cell.", "The remaining notes are on the crystal's structure and ground state.", "r²SCAN can choose the wrong magnetic order, or give one to a crystal that really has none."], "caution": "Some of these results are doubtful; see the notes after them.", "values": {"has_imaginary_modes": false, "highest_frequency_cm-1": 319, "optical_frequencies_at_gamma_cm-1": [92, 109, 111, 124, 129, 135, 144, 158, 162, 172, 184, 192, 206, 230, 234, 240, 268, 313], "frequencies_at_zone_boundary_cm-1": {"q = (1, 0, 0)": [45, 60, 82, 82, 87, 110, 121, 128, 140, 146, 157, 166, 181, 183, 187, 201, 229, 234, 247, 273, 319], "q = (1, 0, 1/2)": [54, 57, 77, 87, 98, 103, 111, 115, 132, 146, 164, 169, 183, 184, 191, 200, 230, 231, 248, 276, 302], "q = (0, 0, 1/2)": [62, 67, 73, 73, 109, 111, 114, 125, 128, 151, 161, 162, 178, 179, 182, 195, 231, 233, 252, 283, 302], "q = (1/2, 1/2, 1/2)": [75, 93, 103, 108, 117, 123, 130, 138, 146, 152, 157, 172, 174, 188, 202, 212, 222, 225, 235, 279, 289], "q = (1/2, 1/2, 0)": [81, 95, 102, 108, 115, 121, 130, 139, 147, 157, 165, 170, 178, 185, 192, 213, 222, 227, 239, 270, 281]}, "dispersion_cm-1": {"(ζ, 0, 0)": {"ζ = 0": [0, 0, 0, 92, 109, 111, 124, 129, 135, 144, 158, 162, 172, 184, 192, 206, 230, 234, 240, 268, 313], "ζ = 1/4*": [16, 18, 29, 91, 108, 110, 124, 129, 133, 147, 157, 163, 175, 184, 191, 204, 230, 234, 241, 268, 314], "ζ = 1/2*": [30, 35, 56, 88, 102, 109, 124, 129, 130, 150, 157, 164, 180, 184, 188, 201, 230, 234, 244, 270, 316], "ζ = 3/4*": [40, 51, 76, 84, 92, 110, 122, 128, 135, 149, 157, 165, 181, 184, 187, 201, 229, 234, 246, 272, 318], "ζ = 1": [45, 60, 82, 82, 87, 110, 121, 128, 140, 146, 157, 166, 181, 183, 187, 201, 229, 234, 247, 273, 319]}, "(0, ζ, 0)": {"ζ = 0": [0, 0, 0, 92, 109, 111, 124, 129, 135, 144, 158, 162, 172, 184, 192, 206, 230, 234, 240, 268, 313], "ζ = 1/4*": [56, 61, 92, 104, 117, 127, 131, 135, 144, 148, 151, 163, 166, 189, 193, 221, 228, 234, 237, 257, 294], "ζ = 1/2*": [86, 93, 101, 106, 115, 120, 132, 142, 148, 158, 161, 172, 176, 185, 191, 213, 223, 226, 239, 271, 280], "ζ = 3/4*": [70, 80, 88, 93, 113, 120, 130, 136, 154, 156, 160, 164, 174, 181, 186, 219, 227, 232, 242, 257, 296], "ζ = 1": [45, 60, 82, 82, 87, 110, 121, 128, 140, 146, 157, 166, 181, 183, 187, 201, 229, 234, 247, 273, 319]}, "(0, 0, ζ)": {"ζ = 0": [0, 0, 0, 92, 109, 111, 124, 129, 135, 144, 158, 162, 172, 184, 192, 206, 230, 234, 240, 268, 313], "ζ = 1/8*": [19, 21, 33, 91, 103, 110, 123, 130, 138, 143, 158, 162, 174, 184, 191, 203, 230, 233, 242, 270, 311], "ζ = 1/4*": [38, 40, 64, 87, 92, 112, 122, 128, 134, 148, 160, 162, 177, 183, 188, 198, 231, 233, 246, 276, 307], "ζ = 3/8*": [53, 56, 78, 81, 94, 113, 118, 126, 130, 150, 161, 162, 178, 182, 182, 196, 231, 232, 250, 281, 303], "ζ = 1/2": [62, 67, 73, 73, 109, 111, 114, 125, 128, 151, 161, 162, 178, 179, 182, 195, 231, 233, 252, 283, 302]}}, "density_of_states": {"bin_width_cm-1": 20, "percent_of_modes": [0, 1, 2, 5, 9, 11, 12, 11, 11, 10, 3, 13, 3, 4, 3, 1]}, "mean_frequency_cm-1": 165, "mean_frequency_by_element_cm-1": {"Mn": 135, "Ti": 208, "V": 199, "Se": 153}, "debye_temperature_of_the_mean_frequency_K": 316, "widest_gap_cm-1": 0, "zero_point_energy_meV_per_atom": 30.6, "vibrational_free_energy_meV_per_atom": {"50 K": 30, "100 K": 27, "200 K": 8, "298 K": -22, "600 K": -156, "1000 K": -393}, "vibrational_entropy_J_per_K_mol_atoms": {"50 K": 3.0, "100 K": 11.0, "200 K": 24.4, "298 K": 33.5, "600 K": 50.4, "1000 K": 63.0}, "isochoric_heat_capacity_J_per_K_mol_atoms": {"50 K": 6.9, "100 K": 16.0, "200 K": 22.0, "298 K": 23.5, "600 K": 24.6, "1000 K": 24.8}, "isochoric_specific_heat_at_298_K_J_per_g_K": 0.351, "mean_on_site_force_constant_N_per_m": {"Mn": 66, "Ti": 137, "V": 131, "Se": 122}, "rms_displacement_along_one_axis_at_298_K_Å": {"Mn": 0.106, "Ti": 0.088, "V": 0.087, "Se": 0.084}, "rms_displacement_along_one_axis_at_0_K_Å": {"Mn": 0.051, "Ti": 0.046, "V": 0.045, "Se": 0.041}, "rms_displacement_by_axis_at_298_K_Å": {"Mn": {"a": 0.1, "b": 0.113, "c": 0.11}, "Ti": {"a": 0.088, "b": 0.089, "c": 0.085}, "V": {"a": 0.085, "b": 0.093, "c": 0.082}, "Se": {"a": 0.085, "b": 0.083, "c": 0.081}}}, "structure": {"cell": {"a": 13.708, "b": 3.642, "c": 6.355, "beta": 116}, "sites": [["Mn", "2a", 0, 0, 0], ["Ti", "2a", 0.259, 0, 0.294], ["V", "2a", 0.7516, 0, 0.7144], ["Se", "2a", 0.1247, 0, 0.4533], ["Se", "2a", 0.3674, 0, 0.0229], ["Se", "2a", 0.6435, 0, 0.9753], ["Se", "2a", 0.8863, 0, 0.5362]], "relaxed_in": "r²SCAN", "starting_structure": "a calculated one from the Open Quantum Materials Database"}, "ground_state": {"method": "r²SCAN", "program": "dft", "energy_above_hull_meV_per_atom": 0, "magnetic_order": "antiferromagnetic"}, "notes_on_the_results": {"notes": ["For the interpolation, each force constant is shared among its pair's periodic images, with weights that fall as the seventh power of their distance, and the shares are then adjusted to meet Born and Huang's conditions of rotational invariance and zero stress. That leaves the modes at the superlattice's own wavevectors as they were calculated.", "With so small a gap the electrons are smeared by 0.15 eV, as a metal's are, which can put some of them across it.", "The band gap in r²SCAN is too small for Born charges, so the LO–TO splitting is left out near Γ, and the top of each band of modes may be too low. So may the highest frequency, and any gap between the bands may be too wide or not be real.", "The zone's boundary is listed only where a wave doubles the cell. The softest mode there has 68% of its kinetic energy on Se, 14% on Ti and 14% on V, and moves the atoms mostly along b.", "The spectrum has no gap wider than 6 cm⁻¹.", "The forces are those of its calculated antiferromagnetic order at 0 K.", "The dispersion's lines are in the reciprocal axes of the conventional cell, and run from Γ up to the wave that doubles the primitive cell. A point with * is interpolated, which is least sure for the lowest branches, and can make a real mode imaginary, or an imaginary one real. On a superlattice under 10 Å across, a low mode with * can be off by half or more, as one was in our test of HfVGe. The moments make some equivalent directions unlike. Each line is only one of those, and its indices don't say which. Without the LO–TO splitting, its longitudinal modes may be too low at ζ = 0, and any interpolated point is less sure.", "The remaining notes are on the crystal's structure and ground state.", "In its magnetic order, a distortion shifts atoms by up to 0.01 Å, which is averaged out in the structure that is given.", "Calculated moments can open a gap as narrow as this crystal's in one that is really a metal, as r²SCAN's do in TaSe₂, though a real gap may also be wider."]}, "run_times": {"this_property": ["r²SCAN single point, 190 runs (spin-polarised): from 60 s (14 atoms, 384 k-points) to 4.4 min (28 atoms, 192 k-points) on 16 vCPUs, summing to 6.3 h.", "phonopy, phonon spectrum and thermal properties from given force constants (7 atoms): 1 s on 4 vCPUs (AMD EPYC).", "phonopy, phonon spectrum and thermal properties from given force constants (7 atoms): 1 s on 1 vCPU (Intel Xeon).", "phonopy, phonon density of states from given force constants (7 atoms): 1 s on 1 vCPU (Intel Xeon).", "phonopy, phonon dispersion from given force constants (7 atoms): 1 s on 1 vCPU (Intel Xeon).", "Together these used 101 vCPU-hours."]}}